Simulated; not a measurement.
{"formula": "AlSeCl", "space_group": "C2/m", "property": "spin–orbit splittings at the band edges", "method": {"name": "r²SCAN with spin–orbit coupling", "program": "dft", "known_error": "In our tests on 11 semiconductors with no atom heavier than tellurium, r²SCAN's split-off energies were typically 5% under the measured ones (in Carrier and Wei, arXiv:cond-mat/0403409), while its gaps are usually too narrow, and its spin splittings have had only one test against measurement (Sakano et al., arXiv:1205.3005)."}, "notes": ["The bands, and so the gap, were made self-consistent with spin–orbit coupling, with no atom moved.", "The crystal has an inversion, which with time reversal keeps every level twofold, so no band's spins are split.", "Coordinates of k are in the reciprocal axes of the conventional cell.", "The remaining notes are on the crystal's structure and ground state.", "The gap in r²SCAN+rVV10 is typically 20 to 30% too narrow, by our tests."], "values": {"r²SCAN_gap_without_the_coupling_eV": 3.8, "r²SCAN_gap_with_the_coupling_eV": 3.78, "valence_top_at": "near k = (0.02, 0.1, 0)", "conduction_bottom_at": "zone-boundary point k = (1, 0, 0)", "valence_spin_splitting_meV": 0, "valence_spin_splitting_coefficient_α_eV_Å": 0, "conduction_spin_splitting_meV": 0, "conduction_spin_splitting_coefficient_α_eV_Å": 0}, "structure": {"cell": {"a": 14.08, "b": 3.783, "c": 6.609, "beta": 117.6}, "sites": [["Al", "4i", 0.1755, 0, 0.0526], ["Se", "4i", 0.3707, 0, 0.2044], ["Cl", "4i", 0.119, 0, 0.2963]], "relaxed_in": "r²SCAN+rVV10", "starting_structure": "a calculated one from the Open Quantum Materials Database"}, "ground_state": {"method": "r²SCAN+rVV10", "program": "dft", "energy_above_hull_meV_per_atom": 7, "magnetic_order": "none"}, "notes_on_the_results": {"notes": ["Without the coupling, neither edge is a threefold level that lies clear of the other bands, so no split-off energy is given."]}, "run_times": {"this_property": ["r²SCAN single point, 2 runs (6 atoms): 5 s (60 k-points) and 15 s (240 k-points) on 4 vCPUs.", "r²SCAN single point with band energies, 3 runs (6 atoms, 60 k-points): from 6 s (bands at 32 k-points) to 9 s (bands at 112 k-points) on 4 vCPUs, summing to 21 s.", "r²SCAN+SOC single point with band energies (6 atoms, 60 k-points, with a search for the band edges over many further k-points): 11 s on 16 vCPUs (Intel Xeon).", "Together these used 5.7 vCPU-minutes."]}}